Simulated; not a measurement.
{"formula": "Pd5Zn3", "space_group": "Pbam", "property": "relaxed structure and formation energy", "method": {"name": "r²SCAN", "program": "dft", "known_error": "On alloys and other crystals with few anions or none in our tests, it missed measured formation enthalpies by 0.05 eV per atom and volumes by 1.5% on average. Its competing phases and elements may have used any of our builds. Put on one zero, their energies agreed within 0.13 meV per atom in nine of ten, but about one magnetic run in fifty ended in another state."}, "notes": ["A learned potential took the relaxation's first steps, and DFT finished it. No distortion of lower symmetry was looked for, except any that an order of spins or orbitals brings, so the crystal may be unstable against one.", "The hull is built from a list of measured and predicted phases of these elements, in the same method. Most of those were relaxed by a learned potential and then loosely by DFT, which in a few left the potential's cell as it was.", "In our tests the cohesive energies of 22 transition metals missed by 0.4 eV per atom on average, and a compound carries its elements' errors in proportion.", "The states at the Fermi level are averaged over about 0.1 eV.", "A label such as Pd1 counts that element's sites, in the structure's order.", "The formation energy is relative to fcc Pd (ferromagnetic in r²SCAN, unlike the real metal; the moments lower that metal by about 10 meV per Pd atom) and hcp Zn.", "Our list of phases has no other structure of this formula, so none was compared."], "values": {"formation_energy_eV_per_atom": -0.512, "energy_above_hull_meV_per_atom": 0, "cohesive_energy_eV_per_atom": 3.63, "band_gap_eV": 0.0, "states_at_fermi_level_per_eV_per_atom": 0.26, "unenhanced_sommerfeld_coefficient_mJ_per_K2_per_mol_of_atoms": 0.61, "density_g_per_cm3": 10.61, "volume_Å3_per_atom": 14.24, "magnetic_order": "none", "dimensions_of_bonding": 3, "is_polar": false, "nearest_neighbours_Å": {"Pd–Zn": 2.51}, "neighbours": {"Pd1": "6 Zn (4 at 2.63 and 2 at 2.66 Å) and 6 Pd (2 at 2.81 and 4 at 2.96 Å)", "Pd2": "5 Zn (1 at 2.51, 2 at 2.60 and 2 at 2.91 Å) and 7 Pd at 2.68 to 2.91 Å", "Pd3": "6 Zn at 2.55 to 2.74 Å and 7 Pd at 2.82 to 2.96 Å", "Zn1": "8 Pd (2 at 2.51, 4 at 2.55 and 2 at 2.66 Å) [cube]", "Zn2": "10 Pd at 2.60 to 2.91 Å"}, "shortest_distances_of_other_pairs_Å": {"Zn–Zn": 3.09}, "lowest_mixture_of_other_formulas": [{"formula": "Pd2Zn", "space_group": "Pnma", "share_of_atoms": 0.75, "formation_energy_eV_per_atom": -0.48, "structure_is_from": "the Materials Project"}, {"formula": "PdZn", "space_group": "P4/mmm", "share_of_atoms": 0.25, "formation_energy_eV_per_atom": -0.596, "structure_is_from": "the Materials Project"}], "energy_above_that_mixture_meV_per_atom": -3}, "structure": {"cell": {"a": 5.323, "b": 10.275, "c": 4.166}, "sites": [["Pd", "2a", 0, 0, 0], ["Pd", "4g", 0.1278, 0.2649, 0], ["Pd", "4h", 0.1705, 0.6123, 0.5], ["Zn", "2c", 0, 0.5, 0], ["Zn", "4h", 0.1571, 0.8666, 0.5]], "relaxed_in": "r²SCAN", "before_relaxation": {"source": "a guess, made by putting other elements into another crystal's structure, and relaxing or resizing it with learned potentials", "space_group": "Pbam", "cell": {"a": 5.332, "b": 10.369, "c": 4.116}, "sites": [["Pd", "2a", 0, 0, 0], ["Pd", "4g", 0.1091, 0.2633, 0], ["Pd", "4h", 0.1796, 0.6111, 0.5], ["Zn", "2c", 0, 0.5, 0], ["Zn", "4h", 0.1666, 0.8644, 0.5]]}}, "notes_on_the_results": {"notes": ["No lower state came from starting with parallel spins.", "Its electrons could fill whole bands, but these overlap the next by at least 1.21 eV."]}, "run_times": {"relaxation_and_ground_state": ["The learned potential PET-MAD, first guess at the structure, which DFT may not use (16 atoms): 13 s on 4 vCPUs (AMD EPYC).", "r²SCAN single point, 2 runs (16 atoms): 17 s (168 k-points, light settings) and 19 s (48 k-points, spin-polarised) on 4 vCPUs (AMD EPYC).", "r²SCAN single point, 3 runs (16 atoms): from 10 s (378 k-points) to 13 s (168 k-points, spin-polarised, light settings) on 16 vCPUs (AMD EPYC), summing to 35 s.", "r²SCAN relaxation, 2 runs (16 atoms): 17 s (180 k-points, 5 steps) and 18 s (378 k-points, 4 steps) on 16 vCPUs (AMD EPYC).", "r²SCAN single point with band energies (16 atoms, 210 k-points, bands at 197 k-points): 23 s on 16 vCPUs (AMD EPYC).", "Together these used 28 vCPU-minutes."]}}